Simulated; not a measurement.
{"formula": "Na4FeSbO6", "space_group": "C2", "property": "relaxed structure and formation energy", "method": {"name": "r²SCAN+U (U = 2.5 eV on Fe)", "program": "dft", "known_error": "On oxides and halides with a U in our tests, it missed measured formation enthalpies by 0.03 eV per atom and volumes by 1% on average. Its competing phases and elements may have used any of our builds. Put on one zero, their energies agreed within 0.13 meV per atom in nine of ten, but about one magnetic run in fifty ended in another state."}, "notes": ["A learned potential took the relaxation's first steps, and DFT finished it. No distortion of lower symmetry was looked for, except any that an order of spins or orbitals brings, so the crystal may be unstable against one.", "The values with spin–orbit coupling rest on a further run, with no atom moved and the spins started along c. All the others leave it out.", "The hull is built from a list of measured and predicted phases of these elements, in the same method. Most of those were relaxed by a learned potential and then loosely by DFT, which in a few left the potential's cell as it was.", "The energies of the metals with a U, and of O₂, F₂ and Cl₂, each have a shift that is fitted to measured formation enthalpies.", "A label such as Na1 counts that element's sites, in the structure's order.", "The formation energy is relative to bcc Na, Fe's fitted energy, rhombohedral Sb and O₂'s fitted energy.", "Our list of phases has no other structure of this formula, so none was compared.", "Its gap is called direct or indirect in the zone of the magnetic cell, which is twice as large as the crystal's primitive cell and folds its bands.", "In our tests on oxides, the gap in r²SCAN with a U missed measured ones by 0.5 eV on average, and was about as often too wide as too narrow.", "r²SCAN+U can choose the wrong magnetic order, or give one to a crystal that really has none."], "structure": {"cell": {"a": 5.424, "b": 9.38, "c": 5.696, "beta": 108.94}, "sites": [["Na", "2a", 0, 0, 0], ["Na", "2a", 0, 0.3158, 0], ["Na", "2a", 0, 0.6643, 0], ["Na", "2b", 0, 0.1589, 0.5], ["Fe", "2b", 0, 0.8269, 0.5], ["Sb", "2b", 0, 0.4918, 0.5], ["O", "4c", 0.199, 0.6548, 0.7086], ["O", "4c", 0.2496, 0.8469, 0.2914], ["O", "4c", 0.2369, 0.475, 0.293]], "relaxed_in": "r²SCAN+U (U = 2.5 eV on Fe)", "before_relaxation": {"source": "a guess, made by putting other elements into another crystal's structure, and relaxing or resizing it with learned potentials", "space_group": "C2", "cell": {"a": 5.349, "b": 9.251, "c": 5.639, "beta": 108.93}, "sites": [["Na", "2a", 0, 0, 0], ["Na", "2a", 0, 0.314, 0], ["Na", "2a", 0, 0.6681, 0], ["Na", "2b", 0, 0.1579, 0.5], ["Fe", "2b", 0, 0.8256, 0.5], ["Sb", "2b", 0, 0.491, 0.5], ["O", "4c", 0.1982, 0.659, 0.7066], ["O", "4c", 0.242, 0.844, 0.2939], ["O", "4c", 0.2442, 0.4715, 0.294]]}}, "values": {"formation_energy_eV_per_atom": -1.885, "energy_above_hull_meV_per_atom": 0, "band_gap_eV": 2.71, "gap_is_direct": false, "least_direct_gap_eV": 2.77, "density_g_per_cm3": 4.43, "volume_Å3_per_atom": 11.42, "magnetic_order": "antiferromagnetic", "kind_of_order_is_decided_in_this_method": true, "net_moment_μB_per_formula_unit": 0.0, "formation_energy_with_spin_orbit_eV_per_atom": -1.881, "band_gap_with_spin_orbit_eV": 2.71, "dimensions_of_bonding": 3, "is_polar": true, "nearest_neighbours_Å": {"Sb–O": 2.01, "Fe–O": 2.06, "Na–O": 2.26}, "neighbours": {"Na1, Na2 and Na3": "6 O at 2.26 to 2.53 Å [NaO₆ octahedron, uneven bonds, angles 75 to 106°]", "Na4": "6 O (2 at 2.30 and 4 at 2.31 Å) [NaO₆ octahedron, angles 80 to 99°]", "Fe": "6 O (2 at 2.06, 2 at 2.08 and 2 at 2.09 Å) [FeO₆ octahedron, angles 79 to 95°]", "Sb": "6 O (4 at 2.01 and 2 at 2.02 Å) [SbO₆ octahedron, angles 82 to 95°]", "O1, O2 and O3": "1 Sb at 2.01 to 2.02 Å, 1 Fe at 2.06 to 2.09 Å and 4 Na at 2.26 to 2.53 Å"}, "shortest_distances_of_other_pairs_Å": {"Na–Na": 2.96, "Na–Fe": 3.11, "Fe–Sb": 3.12, "Na–Sb": 3.12}, "lowest_mixture_of_other_formulas": [{"formula": "Na3SbO4", "space_group": "P2/c", "share_of_atoms": 0.667, "formation_energy_eV_per_atom": -1.903, "structure_is_from": "the Materials Project"}, {"formula": "NaFeO2", "space_group": "R-3m", "share_of_atoms": 0.333, "formation_energy_eV_per_atom": -1.797, "structure_is_from": "the Materials Project"}], "energy_above_that_mixture_meV_per_atom": -17}, "notes_on_the_results": {"notes": ["Through their 6 O, Na1 to Na3 each share edges with 8 Na, 2 Fe and 2 Sb, and corners with 2 Na (Na–O–Na 165 to 166°), 2 Fe and 2 Sb. Through its 6 O, Na4 shares edges with 6 Na, 3 Fe and 3 Sb, and corners with 6 Na (Na–O–Na 165 to 166°). Through its 6 O, Fe shares edges with 9 Na and 3 Sb, and corners with 6 Na. Through its 6 O, Sb shares edges with 9 Na and 3 Fe, and corners with 6 Na.", "The relaxed crystal is itself among the listed phases, one built by analogy with a form of Li₄FeSbO₆.", "Occupations of the d shells' natural orbitals, out of 1 for each spin, with U = 2.5 eV on Fe: Fe, majority 1.00 × 3, 0.99 × 2 and minority 0.27 × 2, 0.09 × 2, 0.07."]}, "run_times": {"relaxation_and_ground_state": ["The learned potential PET-OMat, first guess at the structure, which DFT may not use (12 atoms): 16 s on 4 vCPUs (Intel Xeon).", "r²SCAN+U single point, 7 runs (12 atoms): from 12 s (84 k-points, light settings) to 21 s (80 k-points, spin-polarised) on 4 vCPUs (Intel Xeon), summing to 2.1 min.", "r²SCAN+U single point, 8 runs (spin-polarised): from 8 s (24 atoms, 42 k-points, light settings) to 46 s (24 atoms, 144 k-points) on 16 vCPUs (Intel Xeon), summing to 2.2 min.", "r²SCAN+U relaxation (12 atoms, 80 k-points, spin-polarised, 5 steps): 12 s on 16 vCPUs (Intel Xeon).", "r²SCAN+U single point with band energies, 3 runs (24 atoms, spin-polarised): from 12 s (24 k-points, bands at 14 k-points) to 75 s (144 k-points, bands at 155 k-points) on 16 vCPUs (Intel Xeon), summing to 2.1 min.", "r²SCAN+U+SOC single point with band energies (24 atoms, 24 k-points, bands at 14 k-points): 52 s on 16 vCPUs (Intel Xeon).", "Together these used 95 vCPU-minutes."]}}